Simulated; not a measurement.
{"formula": "Ca3P2S8", "space_group": "P-3m1", "property": "electronic permittivity and Born charges", "method": {"name": "HSE06 perturbation theory, with the ions held, on the structure from r²SCAN", "program": "dft", "known_error": "In our tests of HSE06 on 19 crystals without moments, the electronic permittivity was typically 2% from the measured one, and at worst 35% too low."}, "notes": ["The indices and the reflectance, at normal incidence, hold well below the gap and above the vibrations, and the polarisability is by Clausius and Mossotti's relation. A single permittivity is a mean over directions, and the single index and the reflectance follow from the mean electronic permittivity. The principal indices are listed lowest first, and the birefringence is their spread.", "Tensors have x along a and y in the plane of a and b, and a Born tensor is that of the atom at its site's listed position, with a row for each direction of the field. An element's sites are numbered in the structure's order.", "The remaining notes are on the crystal's structure and ground state.", "The gap in r²SCAN is typically 20 to 30% too narrow, by our tests."], "caution": "Some of these results are doubtful; see the notes after them.", "values": {"electronic_permittivity": 4.9, "refractive_index": 2.21, "principal_refractive_indices": [2.208, 2.208, 2.227], "birefringence": 0.019, "reflectance_below_the_gap": 0.143, "electronic_polarisability_Å3_per_formula_unit": 39.2, "electronic_permittivity_tensor": [[4.87, 0, 0], [0, 4.87, 0], [0, 0, 4.96]], "born_charges_e": [{"site": "Ca1", "mean": 2.86, "tensor": [[2.97, 0, 0], [0, 2.97, 0], [0, 0, 2.64]]}, {"site": "Ca2", "mean": 2.84, "tensor": [[2.47, 0, 0], [0, 2.47, 0], [0, 0, 3.58]]}, {"site": "P", "mean": 2.71, "tensor": [[2.41, 0, 0], [0, 2.41, 0], [0, 0, 3.32]]}, {"site": "S1", "mean": -1.78, "tensor": [[-0.97, 0, 0], [0, -0.97, 0], [0, 0, -3.4]]}, {"site": "S2", "mean": -1.73, "tensor": [[-2.03, 0.41, -0.18], [0.41, -1.56, 0.11], [-0.13, 0.08, -1.61]]}]}, "structure": {"cell": {"a": 6.496, "c": 7.945}, "sites": [["Ca", "1a", 0, 0, 0], ["Ca", "2d", "1/3", "2/3", 0.3892], ["P", "2d", "1/3", "2/3", 0.7971], ["S", "2d", "1/3", "2/3", 0.0472], ["S", "6i", 0.1672, 0.8328, 0.6949]], "relaxed_in": "r²SCAN", "starting_structure": "a guess, made by putting other elements into another crystal's structure, and relaxing or resizing it with learned potentials"}, "ground_state": {"method": "r²SCAN", "program": "dft", "energy_above_hull_meV_per_atom": 125, "magnetic_order": "none"}, "notes_on_the_results": {"notes": ["Those differ slightly, which adds to the error of any difference between the runs, and can by itself fail a check.", "The field's k-mesh was a little too coarse. So HSE06's response is corrected by two thirds of the change that r²SCAN shows from that mesh to a converged one, since HSE06's electronic permittivity changed by about that share in our tests. Uncorrected, the mean electronic permittivity is 4.79.", "The structure's stability wasn't tested in HSE06. In r²SCAN a vibration at Γ is imaginary, at 113i cm⁻¹."]}, "run_times": {"this_property": ["HSE06 single point (13 atoms, 18 k-points): 18 s on 16 vCPUs (Intel Xeon).", "HSE06 DFPT permittivity and Born charges with their ground state (13 atoms, 18 k-points): 3.9 min on 16 vCPUs (Intel Xeon).", "r²SCAN DFPT permittivity and Born charges with their ground state (13 atoms, 18 k-points): 85 s on 4 vCPUs (Intel Xeon).", "r²SCAN DFPT permittivity and Born charges with their ground state (13 atoms, 72 k-points, further k-points of its own for the field's response): 21 s on 16 vCPUs (Intel Xeon).", "Together these used 78 vCPU-minutes."]}}